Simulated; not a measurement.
{"formula": "CoMn2S4", "space_group": "C2/m", "property": "magnetic moments under pressure", "method": {"name": "r²SCAN, from cells of slightly less and more volume with the shape and atoms relaxed, at 0 K", "program": "dft", "known_error": "In our tests of r²SCAN on three strongly magnetic metals, the net moment's fall with pressure was within 12% of the measured one in two of them, but three times too small in YFe₂, and in 29 crystals whose d ln m/d ln V was 1 or more, another meta-GGA found no magnetic order in half, and typically differed by a factor of two in the rest."}, "notes": ["The remaining notes are on the crystal's structure and ground state.", "Without a U, r²SCAN can turn an insulating sulfide or selenide with moments into a metal, as r²SCAN did GaV₄S₈ in our tests, though most such metals had no gap in HSE06 either.", "r²SCAN can give a metal moments that are too large, or that the real one lacks, and can choose the wrong order."], "caution": "Some of these results are doubtful; see the notes after them.", "structure": {"cell": {"a": 12.476, "b": 3.492, "c": 5.97, "beta": 117.71}, "sites": [["Co", "2a", 0, 0, 0], ["Mn", "4i", 0.2637, 0, 0.2789], ["S", "4i", 0.1191, 0, 0.4411], ["S", "4i", 0.3689, 0, 0.0264]], "relaxed_in": "r²SCAN", "starting_structure": "a calculated one from the Alexandria database"}, "values": {"log_moment_slope_with_log_volume": 0.92, "hydrostatic_bulk_modulus_GPa": 54.4}, "ground_state": {"method": "r²SCAN", "program": "dft", "energy_above_hull_meV_per_atom": 89, "magnetic_order": "ferrimagnetic"}, "notes_on_the_results": {"notes": ["With 0.5% less and more volume (steps of 0.005 in ln V), and the shape and atoms relaxed, in the same magnetic order, the pressure changes by +0.259 and −0.285 GPa, which is a bulk modulus of 54.4 GPa. Each 1% of volume changes a by 0.40%, b by 0.28% and c by 0.36%, and the angles too.", "The integral of the spin density's size, which is 1.54 μB per atom, changes by −0.49% when squeezed and by +0.43% when stretched, so d ln m/d ln V is 0.92. The net moment changes by +0.0011 and −0.0005 μB per formula unit.", "The usual steps of 2%, with a looser tolerance on the forces, were set aside, since their pressures changed unevenly and their spin densities changed unevenly. That may be the crystal's own response, in which case these results hold only for small changes of volume, or it may be numerical, as where a run ends in a higher electronic state. Even at the small step the two sides' moduli differ by about a tenth or more, so their mean is rough.", "Its elastic constants didn't settle whether the structure is mechanically stable, and these results are for it with its symmetry kept.", "The three cells that give the values were all relaxed in the DFT code. The run times, inputs and messages also cover those of the larger steps.", "The remaining notes are on the crystal's structure and ground state.", "Another structure of this formula, one from Alexandria in space group Fd-3m, lies 85 meV per atom below the crystal."]}, "run_times": {"this_property": ["r²SCAN relaxation in a fixed cell, 9 runs (7 atoms, 784 k-points, spin-polarised): from 19 s to 49 s (both of those: 4 steps) on 16 vCPUs, summing to 5.0 min.", "r²SCAN relaxation in a fixed cell, 5 runs (7 atoms, 784 k-points, spin-polarised): from 99 s (2 steps) to 2.6 min (3 steps) on 4 vCPUs (Intel Xeon), summing to 10 min.", "Together these used 2.0 vCPU-hours."]}}